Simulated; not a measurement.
{"formula": "CeSi", "space_group": "Pnma", "property": "a calculation that gave no result", "of": "relaxed structure and ground state", "method": {"name": "HSEsol", "program": "dft", "in_general": "The crystal is relaxed with density functional theory in a plane-wave PAW code, using HSEsol, a hybrid of PBEsol with a quarter of exact exchange at short range, with spin. DFT starts from a learned potential's guess (PET-MAD or PET-OMat) where that lies near the starting structure, and from the starting structure too where the guess goes far. A few collinear magnetic orders are tried wherever a moment survives, and the relaxation keeps the starting symmetry unless such an order lowers it. All this is at 0 K, for perfectly ordered crystals, without zero-point energy, spin–orbit coupling, a Hubbard U or long-range dispersion forces. Here r²SCAN relaxes each crystal first and searches its magnetic orders. HSEsol then relaxes it again on a coarser k-mesh, and its energy is corrected to the usual mesh by the change that r²SCAN shows between the two. In HSE06, where we tested it, that leaves an error of about 2 meV per atom in an insulator, and up to 20 in a metal. Where both functionals give a crystal no moments and a gap of over 0.15 eV, and r²SCAN shows that the coarser mesh displaces its structure, that is corrected in the same way."}, "notes": ["Its times may leave out other runs that it had begun."], "structure": {"relaxed_in": null, "starting_structure": "a measured one from the Crystallography Open Database", "before_relaxation": {"space_group": "Pnma", "cell": {"a": 8.3, "b": 3.955, "c": 5.952}, "sites": [["Ce", "4c", 0.1794, 0.25, 0.113], ["Si", "4c", 0.0336, 0.25, 0.6205]]}}, "notes_on_the_results": {"notes": ["The electrons did not reach self-consistency."]}, "run_times": {"this_calculation": ["r²SCAN single point, 13 runs (8 atoms): from 26 s (168 k-points, light settings) to 2.6 min (168 k-points, spin-polarised, light settings) on 4 vCPUs (AMD EPYC), summing to 18 min.", "r²SCAN single point, 11 runs (spin-polarised): from 36 s (16 atoms, 90 k-points, light settings) to 30 min (16 atoms, 216 k-points) on 16 vCPUs (AMD EPYC), summing to 67 min.", "r²SCAN relaxation (8 atoms, 210 k-points, spin-polarised, 5 steps): 72 s on 16 vCPUs (AMD EPYC).", "r²SCAN relaxation, 2 runs (16 atoms, spin-polarised): 16 min (120 k-points, 5 steps) and 36 min (216 k-points, 7 steps) on 32 vCPUs (AMD EPYC).", "r²SCAN single point, with its SCF unconverged (32 atoms, 56 k-points, spin-polarised, light settings): 3.9 min on 16 vCPUs (AMD EPYC).", "r²SCAN relaxation, with its SCF unconverged, 2 runs (16 atoms, spin-polarised): 3.2 min (120 k-points) and 4.8 min (216 k-points) on 16 vCPUs (AMD EPYC).", "HSEsol single point (8 atoms, 126 k-points, spin-polarised): 28 min on 16 vCPUs (Intel Xeon).", "HSEsol single point, 2 runs (16 atoms, 63 k-points, spin-polarised): 22 to 75 min each on 32 vCPUs (AMD EPYC).", "PBEsol+U single point, 4 runs (spin-polarised): from 9 s (8 atoms, 18 k-points) to 6.3 min (16 atoms, 8 k-points) on 4 vCPUs, summing to 12 min.", "PBEsol+U search for the lowest filling of the orbitals, 2 runs (spin-polarised, light settings): 27 s (8 atoms, 18 k-points) and 2.4 min (16 atoms, 8 k-points) on 4 vCPUs.", "HSEsol single point, with its SCF unconverged, 2 runs (8 atoms, 126 k-points, spin-polarised): 3.4 to 5.9 min each on 16 vCPUs (Intel Xeon).", "HSEsol relaxation, with its SCF unconverged, 2 runs (16 atoms, 63 k-points, spin-polarised): 6.0 min each on 32 vCPUs.", "Together these used 120 vCPU-hours."]}}